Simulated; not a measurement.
{"formula": "Cs3AlP2", "space_group": "P2_1/c", "property": "surface energy and band edges", "of": {"face": "(1 0 -1)", "termination": "Cs, with Cs at 0.52 Å and 2 Cs at 0.77 Å beneath it as cut"}, "method": {"name": "r²SCAN+rVV10 on a slab, with HSE06 for the band edges that are marked so", "program": "dft", "known_error": "In our tests on ten faces, ionisation energies were on average 0.4 eV off in HSE06 and 0.8 in r²SCAN, and up to 1.1 and 1.7 too low (MgO), and seven faces' affinities 0.3 and 0.4 eV off on average, and up to 0.9 and 1.2; the surface energy is untested."}, "notes": ["The band edges are the crystal's own, and leave out the face's states in the gap.", "The cut breaks 11.4 Cs–P (3.53 to 4.14 Å) bonds per nm², besides 5.7 Cs–Al (3.58 to 4.14 Å) and 3.4 Cs–Cs (3.77 to 4.11 Å) contacts, for the two new faces together.", "The slab is bare and stoichiometric. A learned potential (PET-OMat) chose its cut and starting positions, from which r²SCAN+rVV10 relaxed it, with its middle held. A reconstruction may have been missed.", "The remaining notes are on the crystal's structure and ground state.", "The gap in r²SCAN+rVV10 is typically 20 to 30% too narrow, by our tests."], "caution": "Some of these results are doubtful; see the notes after them.", "structure": {"cell": {"a": 11.157, "b": 8.613, "c": 18.896, "beta": 99.35}, "sites": [["Cs", "4e", 0.0827, 0.0531, 0.2463], ["Cs", "4e", 0.1522, 0.5184, 0.968], ["Cs", "4e", 0.2659, 0.0808, 0.922], ["Cs", "4e", 0.2901, 0.1224, 0.6623], ["Cs", "4e", 0.3593, 0.737, 0.2887], ["Cs", "4e", 0.3783, 0.5639, 0.6134], ["Al", "4e", 0.0445, 0.6131, 0.5539], ["Al", "4e", 0.4647, 0.0528, 0.4274], ["P", "4e", 0.0511, 0.1576, 0.0639], ["P", "4e", 0.1063, 0.7102, 0.1391], ["P", "4e", 0.404, 0.1373, 0.3139], ["P", "4e", 0.4929, 0.7048, 0.9687]], "relaxed_in": "r²SCAN+rVV10", "starting_structure": "a measured one from the Crystallography Open Database", "slab": {"atoms": 96, "thickness_A": 20.5, "surface_cell": {"a": 8.61, "b": 20.32, "gamma": 90.0}}}, "values": {"surface_energy_J_per_m2": 0.29, "ionisation_energy_eV": 1.84, "electron_affinity_eV": 0.45, "ionisation_energy_hse06_eV": 2.09, "electron_affinity_hse06_eV": 0.27, "gap_at_face_eV": 0.95, "empty_surface_states_below_conduction_bottom_eV": 0.44, "tensile_surface_stress_averaged_over_directions_N_per_m": 0.3, "outer_atoms_move_out_from_slab_middle_A": {"Cs": -0.07}}, "ground_state": {"method": "r²SCAN+rVV10", "program": "dft", "energy_above_hull_meV_per_atom": 1, "magnetic_order": "none"}, "notes_on_the_results": {"notes": ["The lowest of the face's empty states lies only 0.89 eV under the vacuum level, and so may reach well outside the face.", "The remaining notes are on the crystal's structure and ground state.", "Learned potentials relaxed some other structures of this formula and put them higher, and DFT didn't calculate them, so one may still be lower."]}, "run_times": {"this_property": ["The learned potential PET-OMat, first guess at the structure, which DFT may not use (48 atoms): 13 s on 4 vCPUs (AMD EPYC).", "The learned potential PET-OMat, screening and relaxations of candidate slabs, 4 runs: from 2.0 min (at most 128 atoms, 1 face) to 15 min (at most 128 atoms, 13 faces) on 16 vCPUs, summing to 24 min.", "r²SCAN+rVV10 relaxation in a fixed cell, 8 runs (cell with vacuum): from 41 s (48 atoms, 2 k-points, 5 steps) to 5.0 min (96 atoms, 6 k-points, 9 steps) on 16 vCPUs, summing to 18 min.", "r²SCAN+rVV10 single point, 18 runs: from 11 s (48 atoms, 2 k-points, cell with vacuum) to 2.4 min (96 atoms, 8 k-points, cell with vacuum) on 16 vCPUs, summing to 18 min.", "r²SCAN+rVV10 single point with band energies, 6 runs: from 16 s (48 atoms, 4 k-points, bands at 1 k-point) to 3.2 min (96 atoms, 12 k-points, bands at 14 k-points, cell with vacuum) on 16 vCPUs, summing to 13 min.", "HSE06 single point with band energies (48 atoms, 4 k-points, bands at 1 k-point): 64 s on 32 vCPUs (Intel Xeon).", "HSE06 single point, 4 runs (48 atoms, cell with vacuum): from 77 s (2 k-points) to 2.7 min (4 k-points) on 16 vCPUs, summing to 7.3 min.", "Together these used 22 vCPU-hours.", "These runs were for 4 cuts of its faces together."]}}